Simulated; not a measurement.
{"formula": "BaZnSiS4", "space_group": "Fdd2", "property": "electric field gradients and quadrupole couplings", "method": {"name": "r²SCAN+rVV10", "program": "dft", "known_error": "In our tests on 74 crystals, 83 quadrupole couplings of various elements lay typically 10% from the measured ones, and within 25% four times in five, though small ones can be far off."}, "notes": ["The gradients are for atoms at rest. Vzz is the tensor's principal value of largest size. A coupling is the size of eQVzz/h, for the isotope's tabulated quadrupole moment Q (Stone, IAEA, INDC(NDS)-0833, 2021). A site's number counts its element's sites in the structure's order.", "The remaining notes are on the crystal's structure and ground state.", "The gap in r²SCAN+rVV10 is typically 20 to 30% too narrow, by our tests."], "values": {"sites": {"Ba1": {"Vzz_1e21_V_per_m2": 7.5, "asymmetry": 0.14, "isotope": "137Ba", "quadrupole_coupling_size_MHz": 42.8, "highest_NQR_line_MHz": 21.5}, "Ba2": {"Vzz_1e21_V_per_m2": 8.39, "asymmetry": 0.27, "isotope": "137Ba", "quadrupole_coupling_size_MHz": 47.9, "highest_NQR_line_MHz": 24.2}, "Ba3": {"Vzz_1e21_V_per_m2": 7.91, "asymmetry": 0.19, "isotope": "137Ba", "quadrupole_coupling_size_MHz": 45.1, "highest_NQR_line_MHz": 22.7}, "Zn1": {"Vzz_1e21_V_per_m2": -3.81, "asymmetry": 0.1, "Vzz_axis": "at 14° to its shortest bond (to S)", "isotope": "67Zn", "quadrupole_coupling_size_MHz": 11.2, "highest_NQR_line_MHz": 3.36}, "Zn2": {"Vzz_1e21_V_per_m2": -3.27, "asymmetry": 0.25, "Vzz_axis": "at 17° to its shortest bond (to S)", "isotope": "67Zn", "quadrupole_coupling_size_MHz": 9.64, "highest_NQR_line_MHz": 2.86}, "Si1": {"Vzz_1e21_V_per_m2": -0.89, "asymmetry": 0.11}, "Si2": {"Vzz_1e21_V_per_m2": -0.74, "asymmetry": 0.1}, "S1": {"Vzz_1e21_V_per_m2": 10.1, "asymmetry": 0.54, "isotope": "33S", "quadrupole_coupling_size_MHz": 17.0, "highest_NQR_line_MHz": 8.9}, "S2": {"Vzz_1e21_V_per_m2": 10.8, "asymmetry": 0.33, "isotope": "33S", "quadrupole_coupling_size_MHz": 18.0, "highest_NQR_line_MHz": 9.19}, "S3": {"Vzz_1e21_V_per_m2": 10.7, "asymmetry": 0.36, "isotope": "33S", "quadrupole_coupling_size_MHz": 18.0, "highest_NQR_line_MHz": 9.19}, "S4": {"Vzz_1e21_V_per_m2": 10.3, "asymmetry": 0.63, "isotope": "33S", "quadrupole_coupling_size_MHz": 17.2, "highest_NQR_line_MHz": 9.17}, "S5": {"Vzz_1e21_V_per_m2": 9.34, "asymmetry": 0.71, "isotope": "33S", "quadrupole_coupling_size_MHz": 15.7, "highest_NQR_line_MHz": 8.46}, "S6": {"Vzz_1e21_V_per_m2": 9.39, "asymmetry": 0.7, "isotope": "33S", "quadrupole_coupling_size_MHz": 15.8, "highest_NQR_line_MHz": 8.49}, "S7": {"Vzz_1e21_V_per_m2": 9.35, "asymmetry": 0.77, "isotope": "33S", "quadrupole_coupling_size_MHz": 15.7, "highest_NQR_line_MHz": 8.59}, "S8": {"Vzz_1e21_V_per_m2": 9.37, "asymmetry": 0.75, "isotope": "33S", "quadrupole_coupling_size_MHz": 15.7, "highest_NQR_line_MHz": 8.58}}}, "structure": {"cell": {"a": 20.866, "b": 21.753, "c": 12.105}, "sites": [["Ba", "8a", 0, 0, 0], ["Ba", "8a", 0, 0, 0.4939], ["Ba", "16b", 0.0021, 0.2493, 0.997], ["Zn", "16b", 0.0757, 0.3746, 0.2889], ["Zn", "16b", 0.111, 0.3757, 0.7547], ["Si", "16b", 0.0686, 0.125, 0.2087], ["Si", "16b", 0.1101, 0.1252, 0.7495], ["S", "16b", 0.0254, 0.375, 0.6371], ["S", "16b", 0.0308, 0.1244, 0.8588], ["S", "16b", 0.0517, 0.126, 0.3809], ["S", "16b", 0.0569, 0.3752, 0.1037], ["S", "16b", 0.1172, 0.2023, 0.6407], ["S", "16b", 0.1176, 0.0488, 0.6393], ["S", "16b", 0.1188, 0.0478, 0.1425], ["S", "16b", 0.1192, 0.2015, 0.141]], "relaxed_in": "r²SCAN+rVV10", "starting_structure": "a guess, made by putting other elements into another crystal's structure, and relaxing or resizing it with learned potentials"}, "ground_state": {"method": "r²SCAN+rVV10", "program": "dft", "energy_above_hull_meV_per_atom": 3, "magnetic_order": "none"}, "run_times": {"this_property": ["r²SCAN+rVV10 single point with electric field gradients (56 atoms, 3×3×3 k-mesh): 66 s on 16 vCPUs (AMD EPYC)."]}}